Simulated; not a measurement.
{"formula": "Sr4Ta2O9", "space_group": "P6_3/m", "property": "point defect", "of": {"defect": "interstitial O"}, "method": {"name": "HSE06 supercell at one k-point, with the atoms held where r²SCAN left them after a search in PBEsol, and corrected for its size", "program": "VASP 6.6.1, with our DFT code for the band gap and the permittivities, and pydefect 0.10.1 for the correction"}, "notes": ["Charges from 0 to −2 were calculated, in a supercell of 90 atoms whose images lie 10.2 Å apart. There, at one mean-value k-point, away from Γ, VASP relaxed eleven defect structures with PBEsol, and then, with r²SCAN, the best at each charge that the defect held. A relaxation stops, often at its first step in the second functional, once it is predicted to gain under 4 meV more in the first or 8 meV in the second, and that gain is counted. One that runs out of steps may have up to 50 meV left. The size correction (after Kumagai and Oba) uses a static permittivity of 15 to 24 by axis.", "Only its likeliest places were calculated, so a lower one may have been missed. Only the nearest neighbours are listed, so longer bonds may be left out.", "In such a compound of Ta, HSE06's gap may be too wide as well as too narrow, and the levels' depths err with it.", "The remaining notes are on the crystal's structure and ground state.", "In a wide-gap oxide of Ti, V, Nb, Ta, Mo or W, the gap in r²SCAN is typically 0 to 15% below the measured edge of absorption, by our tests."], "caution": "Some of these results are doubtful; see the notes after them.", "structure": {"cell": {"a": 5.885, "c": 15.69}, "sites": [["Sr", "2a", 0, 0, 0.25], ["Sr", "2b", 0, 0, 0], ["Sr", "4f", "1/3", "2/3", 0.1375], ["Ta", "4f", "1/3", "2/3", 0.6548], ["O", "6h", 0.4495, 0.04, 0.25], ["O", "12i", 0.0823, 0.3506, 0.6029]], "relaxed_in": "r²SCAN", "starting_structure": "a calculated one from the Alexandria database"}, "values": {"host_band_gap_eV": 5.89, "stable_charges": [0, -2], "further_charges_may_be_stable": true, "transition_levels": [{"charges": "0/-2", "above_valence_band_eV": 2.67, "below_conduction_band_eV": 3.22}]}, "ground_state": {"method": "r²SCAN", "program": "our DFT code", "energy_above_hull_meV_per_atom": 7, "magnetic_order": "none"}, "notes_on_the_results": {"notes": ["VASP then ran HSE06 on three of the defect's structures and on the perfect cell, with the atoms held. Those are the states that were stable in r²SCAN or might become so, and the hybrid hasn't tested any other charge. The valence-band top is the perfect cell's highest level, moved by r²SCAN's step from its k-point to the true top, and the gap of 5.9 eV is HSE06's by our DFT code. These values leave out spin–orbit coupling, which narrows the ground state's gap by 0.03 eV.", "As the Fermi level rises through the gap, the defect's charge goes from 0 to −2. (0/−2) lies 2.67 eV above the valence-band top and 3.22 eV below the conduction-band bottom. It takes more than one electron at once, but there the charge −1 lies 0.07 eV higher, so near that a negative U isn't shown. No positive state was found to be stable in the gap.", "Counting from the valence-band top, the study from r²SCAN's energies, in the same gap, has (0/−1) at 2.44 eV; (−1/−2) at 2.59 eV.", "At a charge of −2, it has 1 Ta at 1.94 Å and 1 Sr at 2.43 Å, and one O atom has moved 0.8 Å away from it. At a charge of 0, it has 1 O at 1.52 Å.", "At a charge of 0, HSE06 leaves a force of 1.0 eV/Å, net of any in the perfect cell, on an atom, so that state might gain up to some tenths of an eV by relaxing.", "No run was made at a positive charge, since the search stops where PBEsol shows no level of the defect's own for more holes, so such a state isn't ruled out.", "The remaining notes are on the crystal's structure and ground state.", "The crystal lies 7 meV per atom above another structure of this formula, one from Alexandria in space group P2_1/c."], "on_the_method": {"known_error": "This sort of defect wasn't checked systematically, but donors' levels deeper than 0.1 eV were 0.3 eV from measured ones on average, and anion vacancies' 0.5 eV."}}, "run_times": {"this_property": ["Our DFT code, HSE06 single point with band energies (30 atoms, 32 k-points, bands at 2 k-points): 2.7 min on 16 vCPUs (AMD EPYC).", "Our DFT code, r²SCAN single point with band energies (30 atoms, 50 k-points, bands at 4 k-points): 17 s on 4 vCPUs (AMD EPYC).", "Our DFT code, r²SCAN DFPT Γ-point phonons, permittivity and Born charges with their ground state (30 atoms, 32 k-points, further k-points of its own for the field's response): 62 s on 16 vCPUs (AMD EPYC).", "pydefect, finite-size charge corrections, 8 runs: 2 to 3 s each on 4 vCPUs (AMD EPYC), summing to 19 s.", "Its runs, timed or not, include those on the perfect crystal, and the semilocal search for the defect's structures."]}}